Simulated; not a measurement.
{"series": "Er on C's site in diamond, at each charge, as a scatterer of heat", "what_changes": "the charge", "about": "These values are gathered from the members' own records, and the series may have further members that aren't given here. A pair of members is compared in the methods that have both. The methods disagree on it if two put it in opposite orders, each by more than any stated margin, and it's otherwise too close to tell if one is within that margin. Signs are counted likewise. A percentage is null where the mean size is within the margin. Agreement between methods doesn't show that they're right.", "quantities": [{"quantity": "the thermal resistivity that 1e20 defects per cm³ add at 300 K, in m K/kW", "methods_and_checks": ["Each value is from VASP's force constants in that method, our T-matrix for one defect, and phono3py's Boltzmann equation, with our own sum over the three lowest branches. HSE06 and PBEsol take part of their force constants from r²SCAN, so the three aren't independent. Scattering by free carriers is left out, and for dopants that give them the measured added resistivity is typically four times r²SCAN's. For other impurities r²SCAN's is typically off by a factor of 1.6, either way. Both missed our pass mark of 1.5. Defects nearly always lower the conductivity, so the tally of signs says little here."], "members": [{"member": "a charge of +1", "note": "It's rough in r²SCAN, for a reason that its own record gives.", "r²SCAN": 2.93}, {"member": "a charge of 0", "note": "It's rough in r²SCAN, for a reason that its own record gives.", "r²SCAN": 2.55}, {"member": "a charge of −1", "r²SCAN": 2.25, "HSE06": 2.09, "PBEsol": 2.2}]}, {"quantity": "the fall in the conductivity, as a mean over directions, at 300 K with 1e20 defects per cm³, in per cent", "methods_and_checks": ["Each value is from VASP's force constants in that method, our T-matrix for one defect, and phono3py's Boltzmann equation, with our own sum over the three lowest branches. HSE06 and PBEsol take part of their force constants from r²SCAN, so the three aren't independent. Scattering by free carriers is left out, and for dopants that give them the measured added resistivity is typically four times r²SCAN's. For other impurities r²SCAN's is typically off by a factor of 1.6, either way. Both missed our pass mark of 1.5. Defects nearly always lower the conductivity, so the tally of signs says little here."], "members": [{"member": "a charge of +1", "note": "It's rough in r²SCAN, for a reason that its own record gives.", "r²SCAN": 86.9}, {"member": "a charge of 0", "note": "It's rough in r²SCAN, for a reason that its own record gives.", "r²SCAN": 85.2}, {"member": "a charge of −1", "r²SCAN": 83.5, "HSE06": 84.0, "PBEsol": 83.0}]}, {"quantity": "the guest's mean stiffness against being moved alone, as a change in per cent from that of the atom that it replaces", "methods_and_checks": ["Each value is from VASP's force constants in that method, our T-matrix for one defect, and phono3py's Boltzmann equation, with our own sum over the three lowest branches. HSE06 and PBEsol take part of their force constants from r²SCAN, so the three aren't independent. Scattering by free carriers is left out, and for dopants that give them the measured added resistivity is typically four times r²SCAN's. For other impurities r²SCAN's is typically off by a factor of 1.6, either way. Both missed our pass mark of 1.5."], "members": [{"member": "a charge of +1", "note": "It's rough in r²SCAN, for a reason that its own record gives.", "r²SCAN": -2.0}, {"member": "a charge of 0", "note": "It's rough in r²SCAN, for a reason that its own record gives.", "r²SCAN": -12.0}, {"member": "a charge of −1", "r²SCAN": -11.0, "HSE06": -14.0, "PBEsol": -13.0}]}]}